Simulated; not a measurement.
{"property": "core-level binding energies and their shifts (XPS)", "surface": "Si(100)-(2×1), with one Cl on each dimer atom", "species": "GaEt3 (triethylgallium), after a reaction on the surface. It is split into C4H10ClGa (with Cl from the slab, with no bond to the surface) and C2H5 (bonded to the surface's Si). Within the adsorbate 1 Ga–C bond opened. Within the slab 3 Si–Cl bonds opened and 2 Si–Cl bonds formed.", "structure_from": "r²SCAN+rVV10 in our DFT code relaxed it, after a search with a learned potential. That search was for the whole adsorbate and met this product on the way, so other products may lie lower, and the barrier to it wasn't calculated. In that functional it lies at -1.41 eV from the clean slab and the free adsorbate.", "series": ["Core levels of the products of the adsorption of compounds of Ga on Si(100)-(2×1), with one Cl on each dimer atom, changing the ligands", "Core levels of the products of the adsorption of GaEt3 on the Cl-ended (100) faces of Si and Ge, changing the share of Ge", "Core levels of the products of the adsorption of GaEt3 on Si(100), changing how the surface is ended"], "slab": "The slab was cut from the bulk crystal, with 7 atomic layers and an H-capped back. The lowest 2 layers and their H are held. Here its cell has 56 Si, 31 H, 8 Cl, Ga and 6 C in all, on 1.18 nm², which makes 0.85 of the added species per nm².", "definition": "A binding energy is the energy that takes one electron out of that atom's core shell, with the other electrons relaxed and the nuclei held, as in the main line of an X-ray photoelectron spectrum (XPS). It counts from the clean face's vacuum level, with the substrate's own lines held where they are on the clean face, as spectra are aligned in practice. A measured spectrum counts from the sample's Fermi level, and so lies several eV lower, so it's the distances between the lines here, the substrate's included, that compare with one. A shift is this line less the other, so that a positive one is a higher binding energy. Its initial-state part is the change in the depth of the shell's Kohn–Sham level without a hole, and its final-state part is the rest, which is negative where the hole is better screened. Satellites, multiplets and vibrations are left out.", "method": "Plane-wave PAW DFT in VASP 6.6.1, in r²SCAN, HSE06 and PBEsol, all on that one structure, with a cutoff of 450 eV, real-space projectors, Gaussian smearing of 0.05 eV, a shifted 2×2 mesh, and the Coulomb kernel cut off across the vacuum. The PAW files are Si_GW, H, Cl_GW, Ga_d and C. Each energy is the difference of two self-consistent total energies, with and without the hole (ΔSCF). The hole is spherical and has no spin, and the rest of the core is frozen. The runs have no spin. The electron leaves the slab. Our own classical correction turns the thin slab, with a hole in every cell, into a thick solid with one hole. It treats the hole as a charge in a layered dielectric (after Komsa and Pasquarello, Phys. Rev. Lett. 110, 095505, 2013), whose permittivity is the slab's own answer to a field in r²SCAN. With a hole the bands' fillings are held, with few or no empty bands, so VASP's warnings of too few bands and of their order are expected. The energy is minimised until a step gains under 3 meV, or for at most 16 steps (twice, if those still gain over 30), in PBEsol from the ground state's orbitals, and then in each other functional from the last one's. That aims at the state which grows out of the ground state, though where the hole pulls an empty level down, electrons can drift into it. HSE06 took one point of that mesh, plus r²SCAN's change from there to the whole mesh. Charges are Bader's, from critic2, and count the hole's own. They're only a rough guide to a shift, since a hole makes its atom's basin swell, and the border between two atoms of one element moves easily. So a species' gain of Bader electrons overstates what the hole draws from the slab, most of all where its atom is bonded to the surface. A bond here is a distance within about 0.4 Å of the sum of two covalent radii.", "scale": "The calculation gives only differences, so each functional is made to match one measured line of each element, which no shift depends on: Ga 2p3/2 at 1116.4 eV from the Fermi level in gallium (as given by the X-Ray Data Booklet), with HSE06 made to match r²SCAN on GaMe3 gas instead; C 1s at 290.84 eV in CH4 gas (as given by Wang and Chong, 2025); Si 2p3/2 at 107.1 eV in SiH4 gas (our estimate from the 107.3 eV that Ozaki et al., 2016 give for Si 2p, which we take for the doublet's centre); Cl 2p3/2 at 207.39 eV in HCl gas (as given by Beach, 1985). ", "known_errors": "Our lab check was on bare and ended faces of Si, Ge, diamond and SiC, small organic molecules on Si and Ge, and bare III–V faces. r²SCAN missed 31 measured shifts between two lines of one element in one sample by 0.12 eV on average, or 25% of their mean size (HSE06 by 0.12 eV and PBEsol by 0.14 eV), and by 0.6 at most, and had the right sign in 24 of the 25 of 0.2 eV or more. It missed 6 distances between lines of unlike elements by 0.17 eV on average, or 0.06% (HSE06 by 0.16 eV and PBEsol by 0.24 eV), and by 0.3 at most. In a change of those from one species or surface to another it missed by 0.23 eV, or 25% of the changes' mean size. That met our own marks. It had no case like this one, with such a species on this sort of substrate, so these values' errors may be larger. The scale of Ga is set in a metallic crystal, and carries over to other materials less well. On such scales r²SCAN's binding energies of gases were off from measurements by -0.1 to +0.1 eV for Sn, -1.2 to -0.3 eV for Ti, -1.1 to -0.3 eV for Cr, +0.3 to +0.4 eV for Fe and +0.2 to +0.9 eV for Co (at most 0.3%), and no other element was tested. A distance between such a line and another element's has that error too, and shifts between like compounds should be surer. On the molecules by which we chose the PAW files, r²SCAN's shifts differed on average from those of all-electron PySCF, whose whole core relaxes, by 0.04 eV for Ga (2%; 4 molecules; 0.29 eV in the final-state part alone), 0.05 eV for C (1%; 10 molecules; 0.03 eV in the final-state part alone), 0.18 eV for Si (7%; 6 molecules; 0.11 eV in the final-state part alone) and 0.09 eV for Cl (3%; 7 molecules; 0.03 eV in the final-state part alone). In tests on a few insulators and semiconductors, a line moved by 0.03 eV on average and 0.16 at most with the holes twice as far apart, at the same coverage (21 holes, in PBEsol); by 0.03 eV on average and 0.10 at most with a thicker slab (9 holes, in PBEsol); by 0.01 eV on average and 0.08 at most with a finer k-mesh (15 holes, in PBEsol); by 0.03 eV on average and 0.13 at most with a cutoff of 600 eV and exact projectors (9 holes, in r²SCAN). No shift of a surface species from a free molecule was checked against measurements, and such a one also has the error of the face's vacuum level. The lines are for this coverage, and include the field of the species in the other cells. In three PBEsol tests outside metals, a quarter of the coverage moved a line by 0.14 to 0.37 eV, or 14 to 27% of the species' change to the vacuum level. A line also depends on its structure: bonds 0.02 Å shorter moved one molecule's Hf 4f by 0.22 eV.", "substrate": {"about": "Its own lines are of a hole on one atom near the clean slab's middle, which is only 6 Å under its outermost atoms, moved by their initial-state shifts to the mean of that element's atoms there.", "binding_energy_eV": {"Si 2p3/2": {"r²SCAN": 104.93, "HSE06": 105.07, "PBEsol": 105.01}}, "standard_deviation_of_those_atoms'_levels_in_r²SCAN_eV": {"Si": 0.14}, "electronic_permittivity_in_the_slab's_middle_in_r²SCAN": 11.5, "change_of_the_vacuum_level_from_the_clean_face's_in_r²SCAN_eV": -0.06}, "lines": [{"line": "Ga 2p3/2", "atom": "Ga1", "which_is": "Ga in C4H10Ga, bonded to 2 C, and to Cl of the surface", "atoms_like_it_with_itself": 1, "bond_lengths_ang": {"C": [1.96, 1.96], "surface Cl": [2.18]}, "height_over_the_clean_face's_outermost_heavy_atom_ang": 2.8, "binding_energy_eV": {"r²SCAN": 1122.62, "HSE06": 1122.68, "PBEsol": 1122.44}, "shifts": [{"from": "free GaEt3's Ga bonded to 3 C", "eV": {"r²SCAN": -0.14, "HSE06": -0.09, "PBEsol": -0.22}, "initial-state_part_in_r²SCAN_eV": 0.89, "final-state_part_in_r²SCAN_eV": -1.03}], "in_r²SCAN": {"bader_charge_without_and_with_the_hole_e": [1.29, 1.55], "species'_gain_of_bader_electrons_with_the_hole": 0.28, "correction_for_the_hole's_images_already_included_eV": 3.43}}, {"line": "C 1s", "atom": "C2", "which_is": "C in C2H5, bonded to 2 H and C, and to Si of the surface", "atoms_like_it_with_itself": 1, "bond_lengths_ang": {"H": [1.09, 1.1], "C": [1.52], "surface Si": [1.88]}, "height_over_the_clean_face's_outermost_heavy_atom_ang": 0.0, "binding_energy_eV": {"r²SCAN": 289.18, "HSE06": 289.24, "PBEsol": 289.21}, "shifts": [{"from": "free GaEt3's C bonded to 2 H, C and Ga", "eV": {"r²SCAN": -0.3, "HSE06": -0.28, "PBEsol": -0.4}, "initial-state_part_in_r²SCAN_eV": 1.35, "final-state_part_in_r²SCAN_eV": -1.65}], "in_r²SCAN": {"bader_charge_without_and_with_the_hole_e": [-0.67, -1.41], "species'_gain_of_bader_electrons_with_the_hole": 0.32, "correction_for_the_hole's_images_already_included_eV": 2.82}}, {"line": "C 1s", "atom": "C3", "which_is": "C in C4H10Ga, bonded to 2 H, C and Ga", "atoms_like_it_with_itself": 2, "bond_lengths_ang": {"H": [1.09, 1.09], "C": [1.53], "Ga": [1.96]}, "height_over_the_clean_face's_outermost_heavy_atom_ang": 2.7, "binding_energy_eV": {"r²SCAN": 288.83, "HSE06": 288.88, "PBEsol": 288.92}, "shifts": [{"from": "free GaEt3's C bonded to 2 H, C and Ga", "eV": {"r²SCAN": -0.65, "HSE06": -0.64, "PBEsol": -0.69}, "initial-state_part_in_r²SCAN_eV": 0.54, "final-state_part_in_r²SCAN_eV": -1.19}], "in_r²SCAN": {"bader_charge_without_and_with_the_hole_e": [-0.39, -1.19], "species'_gain_of_bader_electrons_with_the_hole": 0.16, "correction_for_the_hole's_images_already_included_eV": 3.43}}, {"line": "C 1s", "atom": "C4", "which_is": "C in C2H5, bonded to 3 H and C", "atoms_like_it_with_itself": 1, "bond_lengths_ang": {"H": [1.09, 1.09, 1.09], "C": [1.52]}, "height_over_the_clean_face's_outermost_heavy_atom_ang": 0.2, "binding_energy_eV": {"r²SCAN": 289.62, "HSE06": 289.65, "PBEsol": 289.56}, "shifts": [{"from": "free GaEt3's C bonded to 3 H and C", "eV": {"r²SCAN": -0.7, "HSE06": -0.69, "PBEsol": -0.79}, "initial-state_part_in_r²SCAN_eV": 0.96, "final-state_part_in_r²SCAN_eV": -1.66}], "in_r²SCAN": {"bader_charge_without_and_with_the_hole_e": [-0.03, -1.1], "species'_gain_of_bader_electrons_with_the_hole": 0.19, "correction_for_the_hole's_images_already_included_eV": 2.9}}, {"line": "C 1s", "atom": "C5", "which_is": "C in C4H10Ga, bonded to 3 H and C", "atoms_like_it_with_itself": 2, "bond_lengths_ang": {"H": [1.09, 1.09, 1.09], "C": [1.53]}, "height_over_the_clean_face's_outermost_heavy_atom_ang": 3.3, "binding_energy_eV": {"r²SCAN": 289.52, "HSE06": 289.54, "PBEsol": 289.5}, "shifts": [{"from": "free GaEt3's C bonded to 3 H and C", "eV": {"r²SCAN": -0.8, "HSE06": -0.8, "PBEsol": -0.84}, "initial-state_part_in_r²SCAN_eV": 0.28, "final-state_part_in_r²SCAN_eV": -1.08}], "in_r²SCAN": {"bader_charge_without_and_with_the_hole_e": [0.01, -1.12], "species'_gain_of_bader_electrons_with_the_hole": 0.11, "range_of_the_like_atoms'_initial-state_shifts_from_this_one_eV": [0.0, 0.08], "correction_for_the_hole's_images_already_included_eV": 3.53}}, {"line": "Si 2p3/2", "atom": "Si6", "which_is": "surface Si bonded to 3 Si, and to C of the species", "atoms_like_it_with_itself": 1, "bond_lengths_ang": {"Si": [2.37, 2.37, 2.4], "species C": [1.88]}, "height_over_the_clean_face's_outermost_heavy_atom_ang": -1.9, "binding_energy_eV": {"r²SCAN": 104.94, "HSE06": 105.08, "PBEsol": 105.01}, "shifts": [{"from": "the substrate's own line", "eV": {"r²SCAN": 0.02, "HSE06": 0.01, "PBEsol": 0.0}, "initial-state_part_in_r²SCAN_eV": -0.21, "final-state_part_in_r²SCAN_eV": 0.23}], "in_r²SCAN": {"bader_charge_without_and_with_the_hole_e": [0.9, -0.69], "correction_for_the_hole's_images_already_included_eV": 2.65}}, {"line": "Cl 2p3/2", "atom": "Cl7", "which_is": "surface Cl bonded to Ga of the species", "atoms_like_it_with_itself": 1, "bond_lengths_ang": {"species Ga": [2.18]}, "height_over_the_clean_face's_outermost_heavy_atom_ang": 3.0, "binding_energy_eV": {"r²SCAN": 203.51, "HSE06": 203.51, "PBEsol": 203.53}, "in_r²SCAN": {"bader_charge_without_and_with_the_hole_e": [-0.64, 0.09], "correction_for_the_hole's_images_already_included_eV": 3.47}}, {"line": "Si 2p3/2", "atom": "Si8", "which_is": "surface Si bonded to Cl and 3 Si", "atoms_like_it_with_itself": 2, "bond_lengths_ang": {"Cl": [2.06], "Si": [2.35, 2.36, 2.42]}, "height_over_the_clean_face's_outermost_heavy_atom_ang": -1.9, "binding_energy_eV": {"r²SCAN": 105.79, "HSE06": 105.95, "PBEsol": 105.79}, "shifts": [{"from": "the substrate's own line", "eV": {"r²SCAN": 0.87, "HSE06": 0.88, "PBEsol": 0.78}, "initial-state_part_in_r²SCAN_eV": 0.65, "final-state_part_in_r²SCAN_eV": 0.22}], "in_r²SCAN": {"bader_charge_without_and_with_the_hole_e": [0.67, -0.5], "correction_for_the_hole's_images_already_included_eV": 2.64}}, {"line": "Cl 2p3/2", "atom": "Cl9", "which_is": "surface Cl bonded to Si", "atoms_like_it_with_itself": 2, "bond_lengths_ang": {"Si": [2.06]}, "height_over_the_clean_face's_outermost_heavy_atom_ang": 0.0, "binding_energy_eV": {"r²SCAN": 204.54, "HSE06": 204.55, "PBEsol": 204.47}, "in_r²SCAN": {"bader_charge_without_and_with_the_hole_e": [-0.74, -0.02], "range_of_the_like_atoms'_initial-state_shifts_from_this_one_eV": [0.0, 0.06], "correction_for_the_hole's_images_already_included_eV": 2.78}}], "agreement_of_the_functionals": {"shifts_whose_sign_they_agree_on": 5, "shifts_whose_sign_they_disagree_on": 0, "other_shifts_within_0.1_eV_of_zero_in_one_or_more": 2, "their_mean_span": "0.08 eV, or 16% of the shifts' mean size"}, "clean_face's_top_atoms'_binding_energies_in_r²SCAN_eV": ["Cl bonded to Si, 0.0 Å deep: 204.56", "Si bonded to Cl and 3 Si, 1.9 Å deep: 105.80", "Si bonded to 4 Si, 3.2 Å deep: 104.85"], "structure": {"about": "In Å, with z along the outward normal. The atoms with lines are numbered, and the rest of the species and the slab's nearest atoms follow.", "cell_ang": [[10.872, 0.0, 0.0], [0.0, 10.872, 0.0], [0.0, 0.0, 26.0]], "atoms": ["Ga1 0.00 0.00 0.00", "C2 5.51 -4.99 -2.84", "C3 -0.17 -1.95 -0.13", "C4 4.45 -3.93 -2.59", "C5 1.00 -2.74 0.47", "Si6 5.82 -5.29 -4.67", "Cl7 2.06 0.71 0.18", "Si8 3.06 -7.95 -4.74", "Cl9 2.55 -7.47 -2.80", "C -2.76 0.97 -0.20", "C -1.35 1.41 0.19", "H -3.49 1.77 -0.04", "H -2.81 0.68 -1.25", "H -3.09 0.11 0.39", "H -1.31 1.72 1.24", "H -1.02 2.28 -0.39", "H 1.06 -2.60 1.55", "H 0.89 -3.81 0.27", "H 1.95 -2.42 0.05", "H -0.28 -2.17 -1.20", "H -1.12 -2.23 0.33", "H 3.49 -4.21 -3.02", "H 4.29 -3.77 -1.52", "H 4.74 -2.96 -3.01", "H 6.47 -4.71 -2.40", "H 5.23 -5.95 -2.40", "Si 4.01 -6.15 -5.93", "Si 1.27 -8.85 -5.99", "Si 6.68 -3.48 -5.93", "Si 7.51 -6.98 -4.78", "Si 4.77 -9.66 -4.73", "Cl 2.25 -12.53 -2.71", "Cl -0.29 0.83 -2.92", "Cl -0.17 -4.73 -2.80", "Cl 7.98 -2.01 -2.81", "Cl 8.03 -7.49 -2.85", "Cl 5.26 -10.15 -2.80", "Si 5.26 -7.45 -7.43", "Si 2.56 -10.17 -7.44", "Si 7.99 -4.73 -7.43", "Si 1.98 -12.31 -4.74"]}, "run_times": ["the ground state of a slab in VASP, in PBEsol and then r²SCAN, with its answer to a field (102 atoms): 491 s on 16 vCPUs (Intel Xeon).", "the ground state of a slab in VASP, in PBEsol and then r²SCAN and then HSE06 (102 atoms): 758 s on 16 vCPUs (Intel Xeon).", "a core hole of a slab in VASP, in PBEsol and then r²SCAN, 9 runs (102 atoms): 253 to 442 s each on 16 vCPUs (AMD EPYC, Intel Xeon).", "a core hole of a slab in VASP, in PBEsol and then r²SCAN and then HSE06, 9 runs (102 atoms): 355 to 728 s each on 16 vCPUs (AMD EPYC, Intel Xeon)."]}